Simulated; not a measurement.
{"formula": "Au5Ge2Sb2", "space_group": "C2/m", "property": "orbital make-up of the electronic states", "method": {"name": "r²SCAN, with Löwdin's projections of the states", "program": "our DFT code", "known_error": "In our tests on 61 crystals, our DFT code and VASP agreed within 0.05 eV on a centre and 1 point on a share nine times in ten, but another choice of orbitals often changes a share by 10 to 60% of itself, and typically moves a centre by 0.1 eV, or by 0.3 for an early metal's d and 0.7 for a metal's p."}, "notes": ["Our DFT code projects the states on free atoms' orbitals, made orthogonal by Löwdin's method, and our own script averages over energy, so counts and shares are approximate.", "A shell's centre is the mean energy of the middle 80% of its filled states, over all its element's atoms, and its marks are the means around their 10% and 90% points. Its count includes its share of the bonds, so a formally empty shell has one too.", "Energies are from the Fermi level, and states are counted down to −12 eV, or −17 for Ge 4s, Ge 4p, Sb 5s and Sb 5p. A shell may have gaps between its marks, so its centre is a mean and needn't be a level. Weight in a distant band can pull a mark far out, and the centre too.", "Densities of states are of both spins, and are converged to about 5%, except beside narrow peaks and in dips. Those at the Fermi level are averaged over about 0.1 eV, so beside a steep edge they take in its tail.", "The rest of the states lies in shells that aren't named, such as most elements' outer s, or in no orbital, as between the atoms. Most metals' empty p shells aren't projected on, so their neighbours' counts and shares take in part of that weight.", "These states are calculated without spin–orbit coupling, which would split Au 5d and Sb 5p."], "values": {"filled_shells": {"Au 5d": {"electrons_per_atom": 9.6, "centre_eV": -4.71, "lower_mark_eV": -6.2, "upper_mark_eV": -3.1}, "Ge 4s": {"electrons_per_atom": 1.7, "centre_eV": -8.25, "lower_mark_eV": -10.7, "upper_mark_eV": -1.7}, "Ge 4p": {"electrons_per_atom": 2.7, "centre_eV": -3.59, "lower_mark_eV": -7.0, "upper_mark_eV": -0.5}, "Sb 5s": {"electrons_per_atom": 1.8, "centre_eV": -9.36, "lower_mark_eV": -11.4, "upper_mark_eV": -2.8}, "Sb 5p": {"electrons_per_atom": 3.4, "centre_eV": -3.43, "lower_mark_eV": -6.7, "upper_mark_eV": -0.6}}, "states_at_the_fermi_level_per_eV_per_atom": 0.39, "mean_states_per_eV_per_atom_in_ranges_from_the_fermi_level": {"−1.5 to 0 eV": 0.43, "−0.3 to 0 eV": 0.42, "0 to 0.3 eV": 0.36, "0 to 1.5 eV": 0.31}, "shares_at_the_fermi_level_percent": {"Ge 4p": 32, "Sb 5p": 28, "Au 5d": 17, "Ge 4s": 6, "Sb 5s": 3, "the rest": 15}, "states_at_the_fermi_level_per_eV_per_atom_of_its_element": {"Au 5d": 0.12, "Ge 4s": 0.098, "Ge 4p": 0.57, "Sb 5s": 0.045, "Sb 5p": 0.5}}, "structure": {"cell": {"a": 12.719, "b": 4.612, "c": 7.132, "beta": 105.06}, "sites": [["Au", "2a", 0, 0, 0], ["Au", "4i", 0.1812, 0, 0.4979], ["Au", "4i", 0.3863, 0, 0.0584], ["Ge", "4i", 0.1852, 0, 0.8618], ["Sb", "4i", 0.4259, 0, 0.6245]], "relaxed_in": "r²SCAN", "starting_structure": "a calculated one from the Alexandria database"}, "ground_state": {"method": "r²SCAN", "program": "our DFT code", "energy_above_hull_meV_per_atom": 101, "magnetic_order": "none"}, "notes_on_the_results": {"notes": ["Within 1.5 eV of the Fermi level the density of states, per eV and atom and averaged over about 0.1 eV, is highest (0.48) at −1.30 eV. Within 1.5 eV of the Fermi level it is lowest (0.23) at +0.95 eV."]}, "run_times": {"this_property": ["Our DFT code, r²SCAN single point with density of states (9 atoms, 320 k-points, 2,250-point k-mesh for the density of states): 60 s on 16 vCPUs (AMD EPYC)."]}}